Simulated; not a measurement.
{"material": "amorphous Ta₀.₈Hf₀.₂O₂.₄ on 4H-SiC", "family": "amorphous insulators on GaN and silicon carbide", "design": {"channel": "4H-SiC", "host": "Ta", "guest": "Hf", "share": 0.2, "nitrogen": 0}, "what": "one periodic stack of amorphous Ta₀.₈Hf₀.₂O₂.₄ and 4H-SiC(0001), with two interfaces", "formula": "Hf5Ta20C120H24O72Si120", "method": "Quenched from the melt with the learned potential PET-MAD, and partly relaxed in r²SCAN with the channel's inner planes held. The barriers use this stack's line-up, HSE06 edges for the channel, and dielectric-dependent PBE0 edges for the vibrating glass. The channel is two mirrored halves, whose backs are capped with hydrogen and face each other across a gap.", "check_against_measurements": {"summary": "Barriers for holes were compared with 18 photoemission values from three groups, mostly of simple oxides on GaN. A change of insulator within one group's values was 0.63 eV off, against 1.03 eV for predicting no change, but among the metal oxides alone it was hardly better than predicting no change. Barriers for electrons failed the same check (1.6 eV off, no better than no change), and oxynitrides, the interface's own dipole and the other properties are unchecked.", "properties": {"barrier for holes": {"bar": "missed, with an error in a change of 0.63 eV, where 0.5 was allowed and predicting no change gives 1.03", "least_change_taken_as_resolved": "0.65 eV"}}, "failed": {"barrier for electrons": "an error in a change of 1.63 eV, against a bar of 0.50 and 1.60 for predicting no change"}}, "known_limit": "Against 12 measured cases on GaN and SiC, ten of this method's conduction edges were within about 0.8 eV, as often high as low. MgO's was about 3 eV too low, and that of an oxide of Al and Ti 1.5 eV too high. So a change in the barrier for electrons between insulators was no better than predicting none.", "caveats": ["By our own rule, a cell is partly crystallised if its cations' strongest Bragg peak is over half a perfect crystal's. Glassy ones have 0.15 to 0.4 of it, and some lie between.", "The hybrid's gaps of these glasses can miss those of real films by about 2 eV either way. Silica's is 9.9 eV against a measured 8.9 (Afanas'ev and Stesmans, 2000), and MgO's barriers on GaN are 2.3 eV for holes and 0.1 for electrons, against a measured 1.2 and 2.8 (Supardan and colleagues, 2019)."], "quench_ps": 13.8, "partly_crystallised": false, "strongest_bragg_peak_of_the_cations": 0.217, "barriers_ev": {"electrons": 0.281, "holes": 2.335}, "r2scan_gap_at_one_k_point_ev": 2.255, "largest_force_left_ev_angstrom": 0.126, "structure_from_learned_potential": {"lattice_angstrom": [[9.228, 5.328, 0.0], [-9.228, 5.328, 0.0], [0.0, 0.0, 43.179]], "sites_fractional": [["Si", 0.0003, 0.5042, 0.6365], ["Si", 0.1635, 0.8308, 0.6341], ["Si", 0.0039, 0.0055, 0.6351], ["Si", 0.1704, 0.3368, 0.6344], ["Si", 0.3289, 0.6652, 0.6342], ["Si", 0.3301, 0.1658, 0.6344], ["Si", 0.4987, 0.504, 0.6334], ["Si", 0.6623, 0.8348, 0.6324], ["Si", 0.4942, 0.9976, 0.6325], ["Si", 0.6606, 0.3315, 0.6362], ["Si", 0.8275, 0.6748, 0.6365], ["Si", 0.8336, 0.1686, 0.6356], ["C", 0.1644, 0.6661, 0.6194], ["C", 0.329, 1.0, 0.6194], ["C", 0.1674, 0.1696, 0.6196], ["C", 0.3325, 0.5026, 0.6191], ["C", 0.4948, 0.8323, 0.6193], ["C", 0.4974, 0.3339, 0.6207], ["C", 0.6639, 0.6688, 0.6188], ["C", 0.8342, 0.0026, 0.6208], ["C", 0.6656, 0.1673, 0.6208], ["C", 0.8294, 0.5024, 0.6234], ["C", 0.9981, 0.8353, 0.621], ["C", 0.9999, 0.3358, 0.6216], ["Si", 0.1662, 0.6662, 0.5762], ["Si", 0.3321, 0.9999, 0.576], ["Si", 0.1669, 0.1671, 0.5762], ["Si", 0.3331, 0.5005, 0.5759], ["Si", 0.4985, 0.8326, 0.5758], ["Si", 0.4996, 0.3333, 0.5766], ["Si", 0.6665, 0.6668, 0.5759], ["Si", 0.8341, 0.0009, 0.5766], ["Si", 0.667, 0.1672, 0.5766], ["Si", 0.8326, 0.5006, 0.5777], ["Si", 0.9994, 0.8335, 0.5768], ["Si", 0.0, 0.334, 0.5771], ["C", 0.1667, 0.5, 0.5619], ["C", 0.3333, 0.8333, 0.5619], ["C", 0.1667, 1.0, 0.5619], ["C", 0.3333, 0.3333, 0.5619], ["C", 0.5, 0.6667, 0.5619], ["C", 0.5, 0.1667, 0.5619], ["C", 0.6667, 0.5, 0.5619], ["C", 0.8333, 0.8333, 0.5619], ["C", 0.6667, 1.0, 0.5619], ["C", 0.8333, 0.3333, 0.5619], ["C", 0.0, 0.6667, 0.5619], ["C", 0.0, 0.1667, 0.5619], ["Si", 0.1667, 0.5, 0.518], ["Si", 0.3333, 0.8333, 0.518], ["Si", 0.1667, 1.0, 0.518], ["Si", 0.3333, 0.3333, 0.518], ["Si", 0.5, 0.6667, 0.518], ["Si", 0.5, 0.1667, 0.518], ["Si", 0.6667, 0.5, 0.518], ["Si", 0.8333, 0.8333, 0.518], ["Si", 0.6667, 1.0, 0.518], ["Si", 0.8333, 0.3333, 0.518], ["Si", 0.0, 0.6667, 0.518], ["Si", 0.0, 0.1667, 0.518], ["C", 0.1667, 0.6667, 0.5034], ["C", 0.3333, 0.0, 0.5034], ["C", 0.1667, 0.1667, 0.5034], ["C", 0.3333, 0.5, 0.5034], ["C", 0.5, 0.8333, 0.5034], ["C", 0.5, 0.3333, 0.5034], ["C", 0.6667, 0.6667, 0.5034], ["C", 0.8333, 0.0, 0.5034], ["C", 0.6667, 0.1667, 0.5034], ["C", 0.8333, 0.5, 0.5034], ["C", 0.0, 0.8333, 0.5034], ["C", 0.0, 0.3333, 0.5034], ["Si", 0.1667, 0.6667, 0.4597], ["Si", 0.3333, 0.0, 0.4597], ["Si", 0.1667, 0.1667, 0.4597], ["Si", 0.3333, 0.5, 0.4597], ["Si", 0.5, 0.8333, 0.4597], ["Si", 0.5, 0.3333, 0.4597], ["Si", 0.6667, 0.6667, 0.4597], ["Si", 0.8333, 0.0, 0.4597], ["Si", 0.6667, 0.1667, 0.4597], ["Si", 0.8333, 0.5, 0.4597], ["Si", 0.0, 0.8333, 0.4597], ["Si", 0.0, 0.3333, 0.4597], ["C", 1.0, 0.5, 0.4453], ["C", 0.1667, 0.8333, 0.4453], ["C", 0.0, 0.0, 0.4453], ["C", 0.1667, 0.3333, 0.4453], ["C", 0.3333, 0.6667, 0.4453], ["C", 0.3333, 0.1667, 0.4453], ["C", 0.5, 0.5, 0.4453], ["C", 0.6667, 0.8333, 0.4453], ["C", 0.5, 1.0, 0.4453], ["C", 0.6667, 0.3333, 0.4453], ["C", 0.8333, 0.6667, 0.4453], ["C", 0.8333, 0.1667, 0.4453], ["Si", 1.0, 0.5, 0.4014], ["Si", 0.1667, 0.8333, 0.4014], ["Si", 0.0, 0.0, 0.4014], ["Si", 0.1667, 0.3333, 0.4014], ["Si", 0.3333, 0.6667, 0.4014], ["Si", 0.3333, 0.1667, 0.4014], ["Si", 0.5, 0.5, 0.4014], ["Si", 0.6667, 0.8333, 0.4014], ["Si", 0.5, 1.0, 0.4014], ["Si", 0.6667, 0.3333, 0.4014], ["Si", 0.8333, 0.6667, 0.4014], ["Si", 0.8333, 0.1667, 0.4014], ["C", 0.1667, 0.6667, 0.3868], ["C", 0.3333, 0.0, 0.3868], ["C", 0.1667, 0.1667, 0.3868], ["C", 0.3333, 0.5, 0.3868], ["C", 0.5, 0.8333, 0.3868], ["C", 0.5, 0.3333, 0.3868], ["C", 0.6667, 0.6667, 0.3868], ["C", 0.8333, 0.0, 0.3868], ["C", 0.6667, 0.1667, 0.3868], ["C", 0.8333, 0.5, 0.3868], ["C", 0.0, 0.8333, 0.3868], ["C", 0.0, 0.3333, 0.3868], ["H", 0.1667, 0.6667, 0.362], ["H", 0.3333, 0.0, 0.362], ["H", 0.1667, 0.1667, 0.362], ["H", 0.3333, 0.5, 0.362], ["H", 0.5, 0.8333, 0.362], ["H", 0.5, 0.3333, 0.362], ["H", 0.6667, 0.6667, 0.362], ["H", 0.8333, 0.0, 0.362], ["H", 0.6667, 0.1667, 0.362], ["H", 0.8333, 0.5, 0.362], ["H", 0.0, 0.8333, 0.362], ["H", 0.0, 0.3333, 0.362], ["Si", 0.9986, 0.5027, 0.9995], ["Si", 0.165, 0.8356, 1.0], ["Si", 0.0, 0.0012, 0.0005], ["Si", 0.1648, 0.3352, 0.0], ["Si", 0.3343, 0.6678, 0.9997], ["Si", 0.3326, 0.1666, 0.0002], ["Si", 0.4997, 0.5017, 0.0002], ["Si", 0.6647, 0.8313, 0.9991], ["Si", 0.4997, 0.0032, 0.9989], ["Si", 0.6646, 0.3323, 1.0], ["Si", 0.8332, 0.666, 0.9999], ["Si", 0.8336, 0.1659, 0.0], ["C", 0.1667, 0.6686, 0.0139], ["C", 0.3324, 0.0004, 0.0147], ["C", 0.1669, 0.1689, 0.0145], ["C", 0.332, 0.5003, 0.0147], ["C", 0.4997, 0.8355, 0.0138], ["C", 0.4985, 0.3336, 0.0144], ["C", 0.6671, 0.6668, 0.0147], ["C", 0.832, 0.9985, 0.0143], ["C", 0.6672, 0.167, 0.0143], ["C", 0.8318, 0.499, 0.0144], ["C", 0.9987, 0.8341, 0.0148], ["C", 0.9988, 0.3355, 0.0144], ["Si", 0.1668, 0.6671, 0.0579], ["Si", 0.3332, 0.9999, 0.0582], ["Si", 0.167, 0.1672, 0.0582], ["Si", 0.333, 0.4999, 0.0582], ["Si", 0.4999, 0.8339, 0.0578], ["Si", 0.4997, 0.3334, 0.0581], ["Si", 0.667, 0.6669, 0.0581], ["Si", 0.8328, 0.9993, 0.0581], ["Si", 0.6668, 0.1666, 0.058], ["Si", 0.833, 0.4995, 0.0581], ["Si", 0.9996, 0.8335, 0.0583], ["Si", 0.9997, 0.3339, 0.0581], ["C", 0.1667, 0.5, 0.0728], ["C", 0.3333, 0.8333, 0.0728], ["C", 0.1667, 1.0, 0.0728], ["C", 0.3333, 0.3333, 0.0728], ["C", 0.5, 0.6667, 0.0728], ["C", 0.5, 0.1667, 0.0728], ["C", 0.6667, 0.5, 0.0728], ["C", 0.8333, 0.8333, 0.0728], ["C", 0.6667, 1.0, 0.0728], ["C", 0.8333, 0.3333, 0.0728], ["C", 0.0, 0.6667, 0.0728], ["C", 0.0, 0.1667, 0.0728], ["Si", 0.1667, 0.5, 0.1166], ["Si", 0.3333, 0.8333, 0.1166], ["Si", 0.1667, 1.0, 0.1166], ["Si", 0.3333, 0.3333, 0.1166], ["Si", 0.5, 0.6667, 0.1166], ["Si", 0.5, 0.1667, 0.1166], ["Si", 0.6667, 0.5, 0.1166], ["Si", 0.8333, 0.8333, 0.1166], ["Si", 0.6667, 1.0, 0.1166], ["Si", 0.8333, 0.3333, 0.1166], ["Si", 0.0, 0.6667, 0.1166], ["Si", 0.0, 0.1667, 0.1166], ["C", 0.1667, 0.6667, 0.1312], ["C", 0.3333, 0.0, 0.1312], ["C", 0.1667, 0.1667, 0.1312], ["C", 0.3333, 0.5, 0.1312], ["C", 0.5, 0.8333, 0.1312], ["C", 0.5, 0.3333, 0.1312], ["C", 0.6667, 0.6667, 0.1312], ["C", 0.8333, 0.0, 0.1312], ["C", 0.6667, 0.1667, 0.1312], ["C", 0.8333, 0.5, 0.1312], ["C", 0.0, 0.8333, 0.1312], ["C", 0.0, 0.3333, 0.1312], ["Si", 0.1667, 0.6667, 0.1749], ["Si", 0.3333, 0.0, 0.1749], ["Si", 0.1667, 0.1667, 0.1749], ["Si", 0.3333, 0.5, 0.1749], ["Si", 0.5, 0.8333, 0.1749], ["Si", 0.5, 0.3333, 0.1749], ["Si", 0.6667, 0.6667, 0.1749], ["Si", 0.8333, 0.0, 0.1749], ["Si", 0.6667, 0.1667, 0.1749], ["Si", 0.8333, 0.5, 0.1749], ["Si", 0.0, 0.8333, 0.1749], ["Si", 0.0, 0.3333, 0.1749], ["C", 1.0, 0.5, 0.1894], ["C", 0.1667, 0.8333, 0.1894], ["C", 0.0, 0.0, 0.1894], ["C", 0.1667, 0.3333, 0.1894], ["C", 0.3333, 0.6667, 0.1894], ["C", 0.3333, 0.1667, 0.1894], ["C", 0.5, 0.5, 0.1894], ["C", 0.6667, 0.8333, 0.1894], ["C", 0.5, 1.0, 0.1894], ["C", 0.6667, 0.3333, 0.1894], ["C", 0.8333, 0.6667, 0.1894], ["C", 0.8333, 0.1667, 0.1894], ["Si", 1.0, 0.5, 0.2332], ["Si", 0.1667, 0.8333, 0.2332], ["Si", 0.0, 0.0, 0.2332], ["Si", 0.1667, 0.3333, 0.2332], ["Si", 0.3333, 0.6667, 0.2332], ["Si", 0.3333, 0.1667, 0.2332], ["Si", 0.5, 0.5, 0.2332], ["Si", 0.6667, 0.8333, 0.2332], ["Si", 0.5, 1.0, 0.2332], ["Si", 0.6667, 0.3333, 0.2332], ["Si", 0.8333, 0.6667, 0.2332], ["Si", 0.8333, 0.1667, 0.2332], ["C", 0.1667, 0.6667, 0.2479], ["C", 0.3333, 0.0, 0.2479], ["C", 0.1667, 0.1667, 0.2479], ["C", 0.3333, 0.5, 0.2479], ["C", 0.5, 0.8333, 0.2479], ["C", 0.5, 0.3333, 0.2479], ["C", 0.6667, 0.6667, 0.2479], ["C", 0.8333, 0.0, 0.2479], ["C", 0.6667, 0.1667, 0.2479], ["C", 0.8333, 0.5, 0.2479], ["C", 0.0, 0.8333, 0.2479], ["C", 0.0, 0.3333, 0.2479], ["H", 0.1667, 0.6667, 0.2726], ["H", 0.3333, 0.0, 0.2726], ["H", 0.1667, 0.1667, 0.2726], ["H", 0.3333, 0.5, 0.2726], ["H", 0.5, 0.8333, 0.2726], ["H", 0.5, 0.3333, 0.2726], ["H", 0.6667, 0.6667, 0.2726], ["H", 0.8333, 0.0, 0.2726], ["H", 0.6667, 0.1667, 0.2726], ["H", 0.8333, 0.5, 0.2726], ["H", 0.0, 0.8333, 0.2726], ["H", 0.0, 0.3333, 0.2726], ["O", 0.291, 0.0989, 0.7946], ["O", 0.0352, 0.4986, 0.7949], ["O", 0.8101, 0.7031, 0.6731], ["Ta", 0.7042, 0.7569, 0.7038], ["O", 0.174, 0.5006, 0.8546], ["O", 0.5206, 0.3273, 0.9069], ["O", 0.5523, 0.4821, 0.795], ["Ta", 0.8947, 0.6509, 0.7609], ["O", 0.3278, 0.1538, 0.673], ["O", 0.1487, 0.3346, 0.9618], ["O", 0.0127, 0.8301, 0.9115], ["O", 0.4999, 0.025, 0.9617], ["O", 0.6391, 0.1122, 0.7221], ["Ta", 0.9609, 0.8114, 0.8274], ["O", 0.0225, 0.3316, 0.9102], ["O", 0.8991, 0.2609, 0.8411], ["O", 0.5341, 0.7734, 0.8095], ["O", 0.7812, 0.9383, 0.7236], ["O", 0.9995, 0.6729, 0.843], ["O", 0.4139, 0.0017, 0.8406], ["O", 0.039, 0.1891, 0.7216], ["O", 0.8492, 0.1608, 0.9625], ["O", 0.8374, 0.1726, 0.6741], ["O", 0.3833, 0.1299, 0.7307], ["Ta", 0.5098, 0.1787, 0.9331], ["O", 0.2086, 0.5285, 0.726], ["O", 0.8456, 0.6593, 0.9625], ["O", 0.6349, 0.1474, 0.9055], ["O", 0.0196, 0.5231, 0.6739], ["O", 0.6514, 0.8137, 0.9617], ["O", 0.0567, 0.8112, 0.7858], ["O", 0.759, 0.6867, 0.8475], ["Hf", 0.6443, 0.4822, 0.8783], ["O", 0.4768, 0.9918, 0.6703], ["O", 0.9001, 0.3032, 0.7423], ["O", 0.4965, 0.516, 0.6711], ["O", 0.0173, 0.2059, 0.7873], ["Ta", 0.9901, 0.1711, 0.9323], ["O", 0.1059, 0.9741, 0.731], ["Ta", 0.9614, 0.6454, 0.9289], ["O", 0.0303, 0.0284, 0.6726], ["O", 0.7776, 0.4649, 0.7757], ["O", 0.8014, 0.7355, 0.7916], ["O", 0.152, 0.8425, 0.9621], ["Hf", 0.2532, 0.9509, 0.7583], ["O", 0.295, 0.8436, 0.7242], ["O", 0.6475, 0.6338, 0.9062], ["O", 0.8262, 0.5201, 0.9006], ["Ta", 0.5251, 0.6579, 0.9321], ["O", 0.1642, 0.8131, 0.6716], ["O", 0.4938, 0.2981, 0.8426], ["O", 0.5005, 0.5147, 0.9628], ["O", 0.332, 0.036, 0.9104], ["Ta", 0.5081, 0.1367, 0.6989], ["O", 0.315, 0.3313, 0.723], ["O", 0.7616, 0.4247, 0.84], ["O", 0.1296, 0.9532, 0.848], ["O", 0.1994, 0.3444, 0.6718], ["Ta", 0.1695, 0.1325, 0.7055], ["O", 0.3733, 0.8842, 0.7828], ["O", 0.7817, 0.6708, 0.7321], ["O", 0.5807, 0.1695, 0.7965], ["O", 0.7141, 0.0349, 0.7887], ["O", 0.4865, 0.543, 0.85], ["Ta", 0.8376, 0.1411, 0.7171], ["Hf", 0.0927, 0.3975, 0.7652], ["Ta", 0.6207, 0.6616, 0.8153], ["O", 0.3363, 0.657, 0.9619], ["Hf", 0.1776, 0.516, 0.9306], ["Ta", 0.6633, 0.9995, 0.8912], ["Ta", 0.6302, 0.3543, 0.8071], ["Ta", 0.1631, 0.9948, 0.9314], ["O", 0.6311, 0.3032, 0.6744], ["O", 0.2694, 0.4514, 0.7962], ["O", 0.1342, 0.1383, 0.9128], ["O", 0.9023, 0.9618, 0.8309], ["O", 0.3166, 0.6509, 0.6731], ["O", 0.6635, 0.9963, 0.8479], ["O", 0.646, 0.3194, 0.9624], ["O", 0.3317, 0.1547, 0.9617], ["O", 0.1222, 0.6454, 0.9102], ["Hf", 0.9879, 0.4805, 0.8387], ["Ta", 0.8721, 0.1077, 0.8159], ["O", 0.0234, 0.6379, 0.7331], ["O", 0.2234, 0.2384, 0.8456], ["Ta", 0.3479, 0.4943, 0.7016], ["O", 0.0064, 0.5186, 0.9613], ["O", 0.0161, 0.018, 0.9625], ["Ta", 0.3114, 0.1087, 0.8362], ["O", 0.5308, 0.8251, 0.9067], ["O", 0.8412, 0.0316, 0.9047], ["Ta", 0.5253, 0.9632, 0.8098], ["O", 0.652, 0.8351, 0.6697], ["Ta", 0.287, 0.431, 0.8378], ["O", 0.3512, 0.5355, 0.9103], ["O", 0.5177, 0.6497, 0.7214], ["Ta", 0.1684, 0.6787, 0.7014]]}, "structure_after_r2scan": {"lattice_angstrom": [[9.228, 5.328, 0.0], [-9.228, 5.328, 0.0], [0.0, 0.0, 43.179]], "sites_fractional": [["Si", 0.0018, 0.5022, 0.6364], ["Si", 0.165, 0.8286, 0.6342], ["Si", 0.0064, 0.0031, 0.6354], ["Si", 0.1718, 0.3355, 0.6342], ["Si", 0.3311, 0.6638, 0.6341], ["Si", 0.3322, 0.1647, 0.6344], ["Si", 0.5003, 0.5022, 0.6333], ["Si", 0.6645, 0.8336, 0.6327], ["Si", 0.4965, 0.997, 0.6327], ["Si", 0.6632, 0.3308, 0.636], ["Si", 0.8289, 0.6726, 0.6365], ["Si", 0.8361, 0.167, 0.6358], ["C", 0.1662, 0.6647, 0.6194], ["C", 0.3307, 0.9984, 0.6196], ["C", 0.1687, 0.1681, 0.6198], ["C", 0.3342, 0.5011, 0.619], ["C", 0.4971, 0.8318, 0.6195], ["C", 0.4994, 0.3328, 0.6207], ["C", 0.6655, 0.6676, 0.6189], ["C", 0.8364, 0.0012, 0.6211], ["C", 0.6678, 0.1663, 0.621], ["C", 0.8313, 0.5014, 0.6233], ["C", 0.9999, 0.8334, 0.6211], ["C", 0.0013, 0.3342, 0.6216], ["Si", 0.1665, 0.666, 0.5762], ["Si", 0.3323, 0.9995, 0.5761], ["Si", 0.1671, 0.1668, 0.5763], ["Si", 0.3333, 0.5003, 0.5759], ["Si", 0.4988, 0.8324, 0.5759], ["Si", 0.4999, 0.3331, 0.5766], ["Si", 0.6667, 0.6666, 0.576], ["Si", 0.8345, 0.0005, 0.5767], ["Si", 0.6674, 0.1669, 0.5767], ["Si", 0.8328, 0.5004, 0.5776], ["Si", 0.9997, 0.8331, 0.5769], ["Si", 0.0003, 0.3336, 0.577], ["C", 0.1667, 0.5, 0.5619], ["C", 0.3333, 0.8333, 0.5619], ["C", 0.1667, 1.0, 0.5619], ["C", 0.3333, 0.3333, 0.5619], ["C", 0.5, 0.6667, 0.5619], ["C", 0.5, 0.1667, 0.5619], ["C", 0.6667, 0.5, 0.5619], ["C", 0.8333, 0.8333, 0.5619], ["C", 0.6667, 1.0, 0.5619], ["C", 0.8333, 0.3333, 0.5619], ["C", 0.0, 0.6667, 0.5619], ["C", 0.0, 0.1667, 0.5619], ["Si", 0.1667, 0.5, 0.518], ["Si", 0.3333, 0.8333, 0.518], ["Si", 0.1667, 1.0, 0.518], ["Si", 0.3333, 0.3333, 0.518], ["Si", 0.5, 0.6667, 0.518], ["Si", 0.5, 0.1667, 0.518], ["Si", 0.6667, 0.5, 0.518], ["Si", 0.8333, 0.8333, 0.518], ["Si", 0.6667, 1.0, 0.518], ["Si", 0.8333, 0.3333, 0.518], ["Si", 0.0, 0.6667, 0.518], ["Si", 0.0, 0.1667, 0.518], ["C", 0.1667, 0.6667, 0.5034], ["C", 0.3333, 0.0, 0.5034], ["C", 0.1667, 0.1667, 0.5034], ["C", 0.3333, 0.5, 0.5034], ["C", 0.5, 0.8333, 0.5034], ["C", 0.5, 0.3333, 0.5034], ["C", 0.6667, 0.6667, 0.5034], ["C", 0.8333, 0.0, 0.5034], ["C", 0.6667, 0.1667, 0.5034], ["C", 0.8333, 0.5, 0.5034], ["C", 0.0, 0.8333, 0.5034], ["C", 0.0, 0.3333, 0.5034], ["Si", 0.1667, 0.6667, 0.4597], ["Si", 0.3333, 0.0, 0.4597], ["Si", 0.1667, 0.1667, 0.4597], ["Si", 0.3333, 0.5, 0.4597], ["Si", 0.5, 0.8333, 0.4597], ["Si", 0.5, 0.3333, 0.4597], ["Si", 0.6667, 0.6667, 0.4597], ["Si", 0.8333, 0.0, 0.4597], ["Si", 0.6667, 0.1667, 0.4597], ["Si", 0.8333, 0.5, 0.4597], ["Si", 0.0, 0.8333, 0.4597], ["Si", 0.0, 0.3333, 0.4597], ["C", 1.0, 0.5, 0.4453], ["C", 0.1667, 0.8333, 0.4453], ["C", 0.0, 0.0, 0.4453], ["C", 0.1667, 0.3333, 0.4453], ["C", 0.3333, 0.6667, 0.4453], ["C", 0.3333, 0.1667, 0.4453], ["C", 0.5, 0.5, 0.4453], ["C", 0.6667, 0.8333, 0.4453], ["C", 0.5, 1.0, 0.4453], ["C", 0.6667, 0.3333, 0.4453], ["C", 0.8333, 0.6667, 0.4453], ["C", 0.8333, 0.1667, 0.4453], ["Si", 1.0, 0.5, 0.4014], ["Si", 0.1667, 0.8333, 0.4014], ["Si", 0.0, 0.0, 0.4014], ["Si", 0.1667, 0.3333, 0.4014], ["Si", 0.3333, 0.6667, 0.4014], ["Si", 0.3333, 0.1667, 0.4014], ["Si", 0.5, 0.5, 0.4014], ["Si", 0.6667, 0.8333, 0.4014], ["Si", 0.5, 1.0, 0.4014], ["Si", 0.6667, 0.3333, 0.4014], ["Si", 0.8333, 0.6667, 0.4014], ["Si", 0.8333, 0.1667, 0.4014], ["C", 0.1667, 0.6667, 0.3868], ["C", 0.3333, 0.0, 0.3868], ["C", 0.1667, 0.1667, 0.3868], ["C", 0.3333, 0.5, 0.3868], ["C", 0.5, 0.8333, 0.3868], ["C", 0.5, 0.3333, 0.3868], ["C", 0.6667, 0.6667, 0.3868], ["C", 0.8333, 0.0, 0.3868], ["C", 0.6667, 0.1667, 0.3868], ["C", 0.8333, 0.5, 0.3868], ["C", 0.0, 0.8333, 0.3868], ["C", 0.0, 0.3333, 0.3868], ["H", 0.1667, 0.6667, 0.362], ["H", 0.3333, 0.0, 0.362], ["H", 0.1667, 0.1667, 0.362], ["H", 0.3333, 0.5, 0.362], ["H", 0.5, 0.8333, 0.362], ["H", 0.5, 0.3333, 0.362], ["H", 0.6667, 0.6667, 0.362], ["H", 0.8333, 0.0, 0.362], ["H", 0.6667, 0.1667, 0.362], ["H", 0.8333, 0.5, 0.362], ["H", 0.0, 0.8333, 0.362], ["H", 0.0, 0.3333, 0.362], ["Si", 0.9996, 0.5016, 0.9998], ["Si", 0.1652, 0.8344, 0.0], ["Si", 0.0004, 0.0002, 0.0006], ["Si", 0.1653, 0.3338, 0.0003], ["Si", 0.3349, 0.6666, 0.9998], ["Si", 0.3332, 0.1653, 0.0003], ["Si", 0.5003, 0.5002, 0.0004], ["Si", 0.6647, 0.8298, 0.9992], ["Si", 0.5, 0.0013, 0.9992], ["Si", 0.6651, 0.3308, 0.0001], ["Si", 0.8338, 0.665, 0.0001], ["Si", 0.8339, 0.1651, 0.0003], ["C", 0.1676, 0.668, 0.0138], ["C", 0.3327, 0.9992, 0.0146], ["C", 0.1675, 0.1678, 0.0143], ["C", 0.3326, 0.4991, 0.0146], ["C", 0.5001, 0.8342, 0.0137], ["C", 0.499, 0.3325, 0.0142], ["C", 0.6677, 0.6658, 0.0145], ["C", 0.8321, 0.9973, 0.0141], ["C", 0.6676, 0.1658, 0.0144], ["C", 0.8321, 0.4978, 0.0143], ["C", 0.9991, 0.8334, 0.0147], ["C", 0.9994, 0.3345, 0.0145], ["Si", 0.167, 0.6671, 0.0579], ["Si", 0.3331, 0.9995, 0.0582], ["Si", 0.1671, 0.1671, 0.0582], ["Si", 0.333, 0.4996, 0.0582], ["Si", 0.4999, 0.8336, 0.0578], ["Si", 0.4996, 0.3331, 0.0581], ["Si", 0.6671, 0.6666, 0.0581], ["Si", 0.8327, 0.9989, 0.058], ["Si", 0.6669, 0.1664, 0.0581], ["Si", 0.8329, 0.4992, 0.0581], ["Si", 0.9996, 0.8334, 0.0583], ["Si", 0.9997, 0.3338, 0.0582], ["C", 0.1667, 0.5, 0.0728], ["C", 0.3333, 0.8333, 0.0728], ["C", 0.1667, 1.0, 0.0728], ["C", 0.3333, 0.3333, 0.0728], ["C", 0.5, 0.6667, 0.0728], ["C", 0.5, 0.1667, 0.0728], ["C", 0.6667, 0.5, 0.0728], ["C", 0.8333, 0.8333, 0.0728], ["C", 0.6667, 1.0, 0.0728], ["C", 0.8333, 0.3333, 0.0728], ["C", 0.0, 0.6667, 0.0728], ["C", 0.0, 0.1667, 0.0728], ["Si", 0.1667, 0.5, 0.1166], ["Si", 0.3333, 0.8333, 0.1166], ["Si", 0.1667, 1.0, 0.1166], ["Si", 0.3333, 0.3333, 0.1166], ["Si", 0.5, 0.6667, 0.1166], ["Si", 0.5, 0.1667, 0.1166], ["Si", 0.6667, 0.5, 0.1166], ["Si", 0.8333, 0.8333, 0.1166], ["Si", 0.6667, 1.0, 0.1166], ["Si", 0.8333, 0.3333, 0.1166], ["Si", 0.0, 0.6667, 0.1166], ["Si", 0.0, 0.1667, 0.1166], ["C", 0.1667, 0.6667, 0.1312], ["C", 0.3333, 0.0, 0.1312], ["C", 0.1667, 0.1667, 0.1312], ["C", 0.3333, 0.5, 0.1312], ["C", 0.5, 0.8333, 0.1312], ["C", 0.5, 0.3333, 0.1312], ["C", 0.6667, 0.6667, 0.1312], ["C", 0.8333, 0.0, 0.1312], ["C", 0.6667, 0.1667, 0.1312], ["C", 0.8333, 0.5, 0.1312], ["C", 0.0, 0.8333, 0.1312], ["C", 0.0, 0.3333, 0.1312], ["Si", 0.1667, 0.6667, 0.1749], ["Si", 0.3333, 0.0, 0.1749], ["Si", 0.1667, 0.1667, 0.1749], ["Si", 0.3333, 0.5, 0.1749], ["Si", 0.5, 0.8333, 0.1749], ["Si", 0.5, 0.3333, 0.1749], ["Si", 0.6667, 0.6667, 0.1749], ["Si", 0.8333, 0.0, 0.1749], ["Si", 0.6667, 0.1667, 0.1749], ["Si", 0.8333, 0.5, 0.1749], ["Si", 0.0, 0.8333, 0.1749], ["Si", 0.0, 0.3333, 0.1749], ["C", 1.0, 0.5, 0.1894], ["C", 0.1667, 0.8333, 0.1894], ["C", 0.0, 0.0, 0.1894], ["C", 0.1667, 0.3333, 0.1894], ["C", 0.3333, 0.6667, 0.1894], ["C", 0.3333, 0.1667, 0.1894], ["C", 0.5, 0.5, 0.1894], ["C", 0.6667, 0.8333, 0.1894], ["C", 0.5, 1.0, 0.1894], ["C", 0.6667, 0.3333, 0.1894], ["C", 0.8333, 0.6667, 0.1894], ["C", 0.8333, 0.1667, 0.1894], ["Si", 1.0, 0.5, 0.2332], ["Si", 0.1667, 0.8333, 0.2332], ["Si", 0.0, 0.0, 0.2332], ["Si", 0.1667, 0.3333, 0.2332], ["Si", 0.3333, 0.6667, 0.2332], ["Si", 0.3333, 0.1667, 0.2332], ["Si", 0.5, 0.5, 0.2332], ["Si", 0.6667, 0.8333, 0.2332], ["Si", 0.5, 1.0, 0.2332], ["Si", 0.6667, 0.3333, 0.2332], ["Si", 0.8333, 0.6667, 0.2332], ["Si", 0.8333, 0.1667, 0.2332], ["C", 0.1667, 0.6667, 0.2479], ["C", 0.3333, 0.0, 0.2479], ["C", 0.1667, 0.1667, 0.2479], ["C", 0.3333, 0.5, 0.2479], ["C", 0.5, 0.8333, 0.2479], ["C", 0.5, 0.3333, 0.2479], ["C", 0.6667, 0.6667, 0.2479], ["C", 0.8333, 0.0, 0.2479], ["C", 0.6667, 0.1667, 0.2479], ["C", 0.8333, 0.5, 0.2479], ["C", 0.0, 0.8333, 0.2479], ["C", 0.0, 0.3333, 0.2479], ["H", 0.1667, 0.6667, 0.2726], ["H", 0.3333, 0.0, 0.2726], ["H", 0.1667, 0.1667, 0.2726], ["H", 0.3333, 0.5, 0.2726], ["H", 0.5, 0.8333, 0.2726], ["H", 0.5, 0.3333, 0.2726], ["H", 0.6667, 0.6667, 0.2726], ["H", 0.8333, 0.0, 0.2726], ["H", 0.6667, 0.1667, 0.2726], ["H", 0.8333, 0.5, 0.2726], ["H", 0.0, 0.8333, 0.2726], ["H", 0.0, 0.3333, 0.2726], ["O", 0.3095, 0.091, 0.7952], ["O", 0.0514, 0.4813, 0.7952], ["O", 0.8111, 0.6975, 0.6734], ["Ta", 0.7046, 0.7508, 0.7038], ["O", 0.1946, 0.492, 0.8541], ["O", 0.5269, 0.3246, 0.9071], ["O", 0.5724, 0.4782, 0.7965], ["Ta", 0.9027, 0.6509, 0.7606], ["O", 0.3327, 0.1538, 0.6732], ["O", 0.15, 0.3325, 0.9619], ["O", 0.0168, 0.8303, 0.9112], ["O", 0.5, 0.0202, 0.9617], ["O", 0.6473, 0.1165, 0.7222], ["Ta", 0.9803, 0.8025, 0.8281], ["O", 0.0224, 0.3305, 0.9102], ["O", 0.9182, 0.2503, 0.8415], ["O", 0.5444, 0.7627, 0.8097], ["O", 0.7827, 0.9325, 0.724], ["O", 0.0186, 0.6622, 0.8422], ["O", 0.4336, 0.9923, 0.8402], ["O", 0.0435, 0.1788, 0.7217], ["O", 0.85, 0.1615, 0.9627], ["O", 0.843, 0.1689, 0.6743], ["O", 0.3858, 0.1241, 0.7305], ["Ta", 0.5118, 0.1736, 0.9336], ["O", 0.2116, 0.5236, 0.7256], ["O", 0.8483, 0.6588, 0.9625], ["O", 0.6324, 0.1377, 0.9052], ["O", 0.0212, 0.5178, 0.6738], ["O", 0.6514, 0.8111, 0.9616], ["O", 0.0724, 0.8045, 0.7859], ["O", 0.7787, 0.6803, 0.8481], ["Hf", 0.6559, 0.4805, 0.88], ["O", 0.4827, 0.9928, 0.6707], ["O", 0.9102, 0.2944, 0.7437], ["O", 0.4985, 0.5122, 0.6711], ["O", 0.0343, 0.1921, 0.7873], ["Ta", 0.9904, 0.1711, 0.9328], ["O", 0.1111, 0.9645, 0.732], ["Ta", 0.9706, 0.6488, 0.9301], ["O", 0.0361, 0.0209, 0.6731], ["O", 0.7977, 0.4669, 0.7766], ["O", 0.8203, 0.7357, 0.7924], ["O", 0.1519, 0.8402, 0.9618], ["Hf", 0.2656, 0.9436, 0.7586], ["O", 0.3013, 0.8366, 0.7238], ["O", 0.6515, 0.6303, 0.9066], ["O", 0.8346, 0.5189, 0.9023], ["Ta", 0.5273, 0.6539, 0.9324], ["O", 0.1657, 0.8092, 0.6718], ["O", 0.5117, 0.2895, 0.8428], ["O", 0.5018, 0.5108, 0.9628], ["O", 0.3327, 0.0352, 0.91], ["Ta", 0.5156, 0.1387, 0.6987], ["O", 0.316, 0.326, 0.7234], ["O", 0.7817, 0.4141, 0.8407], ["O", 0.1492, 0.9429, 0.8488], ["O", 0.2004, 0.3437, 0.6718], ["Ta", 0.1747, 0.1218, 0.7063], ["O", 0.3934, 0.8831, 0.7814], ["O", 0.7829, 0.667, 0.7329], ["O", 0.6073, 0.1658, 0.7972], ["O", 0.7332, 0.0237, 0.7882], ["O", 0.5046, 0.5388, 0.8507], ["Ta", 0.8426, 0.1359, 0.7174], ["Hf", 0.1071, 0.3823, 0.7651], ["Ta", 0.6383, 0.6569, 0.8162], ["O", 0.3383, 0.6553, 0.9619], ["Hf", 0.1812, 0.514, 0.9308], ["Ta", 0.665, 0.9928, 0.8906], ["Ta", 0.6515, 0.3485, 0.8083], ["Ta", 0.1648, 0.9964, 0.9313], ["O", 0.6372, 0.3047, 0.6744], ["O", 0.2875, 0.4402, 0.7956], ["O", 0.1348, 0.1386, 0.9126], ["O", 0.923, 0.9548, 0.832], ["O", 0.3198, 0.648, 0.6729], ["O", 0.6816, 0.9889, 0.8471], ["O", 0.6473, 0.3155, 0.9623], ["O", 0.3333, 0.1525, 0.9615], ["O", 0.1301, 0.6467, 0.9106], ["Hf", 0.0063, 0.4686, 0.8391], ["Ta", 0.8896, 0.0968, 0.8164], ["O", 0.0267, 0.6348, 0.7321], ["O", 0.2419, 0.2291, 0.8451], ["Ta", 0.3481, 0.4877, 0.7013], ["O", 0.0094, 0.5176, 0.9614], ["O", 0.0171, 0.0173, 0.9624], ["Ta", 0.3301, 0.0994, 0.8369], ["O", 0.5327, 0.8179, 0.9056], ["O", 0.8392, 0.0266, 0.9064], ["Ta", 0.5447, 0.9552, 0.8089], ["O", 0.6537, 0.8322, 0.6701], ["Ta", 0.3065, 0.422, 0.8372], ["O", 0.3533, 0.5293, 0.9106], ["O", 0.5186, 0.6439, 0.7214], ["Ta", 0.1711, 0.6732, 0.7009]]}, "definitions": "The barrier for holes is the channel's valence edge less the insulator's, and that for electrons is the insulator's conduction edge less the channel's. By our own rule, the glass's valence edge passes over one filled level for every 20 anions, which in oxides usually puts it 0.2 to 0.7 eV under the highest, and with nitrogen can put it further. Its conduction edge passes over up to as many empty levels that are spread over fewer than ten atoms.", "run_times": ["r²SCAN and HSE06 on the channel's crystal (8 atoms): 8 s on 16 vCPUs (Intel Xeon).", "melt, quench and vibrations of the glass with PET-MAD, 6 runs (102 atoms): 1,448 to 2,273 s each on 4 vCPUs (AMD EPYC).", "r²SCAN relaxation of the glass in the DFT code, 6 runs (102 atoms): 154 to 651 s each on 16 vCPUs (AMD EPYC, Intel Xeon).", "levels of the glass in the DFT code, once with HSE06 and twice with dielectric-dependent PBE0, 6 runs (102 atoms): 283 to 591 s each on 16 vCPUs (AMD EPYC, Intel Xeon).", "melt and quench of the insulator on the channel with PET-MAD, 10 runs (265 atoms): 803 to 2,076 s each on 16 vCPUs (AMD EPYC, Intel Xeon).", "r²SCAN relaxation of the stack in the DFT code, 10 runs (361 atoms): 167 to 781 s each on 16 vCPUs (AMD EPYC, Intel Xeon)."]}